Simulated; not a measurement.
{"formula": "CuAuZn", "space_group": "I4mm", "property": "Mössbauer parameters", "of": {"nucleus": "197Au"}, "method": {"name": "r²SCAN", "program": "dft", "known_error": "Those of linear gold(I) were 11 to 38% too small, and those of square-planar gold(III) up to 1.9 mm/s off, most of all where the measured one is near zero."}, "notes": ["Spin–orbit coupling is left out, which can move the gradients at and beside Au. In our tests it moved some heavy elements' by next to nothing, and Bi's in Bi₂Se₃ by over half."], "values": {"sites": {"Au": {"isomer_shift_mm_per_s": null, "quadrupole_splitting_mm_per_s": -1.03, "Vzz_1e21_V_per_m2": -9.76, "asymmetry": 0, "Vzz_axis": "along c (along its bonds to Cu and Zn)"}}}, "structure": {"cell": {"a": 3.129, "c": 8.687}, "sites": [["Cu", "2a", 0, 0, 0], ["Au", "2a", 0, 0, 0.3225], ["Zn", "2a", 0, 0, 0.6446]], "relaxed_in": "r²SCAN", "starting_structure": "a calculated one from the Alexandria database"}, "ground_state": {"method": "r²SCAN", "program": "dft", "energy_above_hull_meV_per_atom": 21, "magnetic_order": "none"}, "notes_on_the_results": {"notes": ["The parameters are for atoms at rest. Velocities are for the γ ray of 77.3 keV. The splitting has the sign of eQVzz, for the ground level's tabulated quadrupole moment Q of +547 mb (Stone, IAEA, INDC(NDS)-0833, 2021).", "At Au the isomer shift comes out as +1.87 mm/s.", "By Löwdin's projections in the DFT code, Au's d orbitals hold 9.78 electrons, and dxy + dx²−y² − (dxz + dyz)/2 − dz² is +0.02, with z along the axis of Vzz. These counts move charge from anions to cations, so they compare only between sites with like neighbours, and to about 0.03 electron. A positive imbalance makes Vzz more positive, but uneven p orbitals, which aren't counted, often outweigh it.", "The isomer shift is against a source in Pt, from the density at the nucleus by a straight line that is fitted to the measured shifts of 12 sites. It misses those by nearly a fifth of their range, so the shift isn't given as a value."]}, "run_times": {"this_property": ["r²SCAN single point with electric field gradients (3 atoms, 23,328 k-points): 52 s on 4 vCPUs (Intel Xeon).", "r²SCAN single point with electric field gradients on a coarser k-mesh as a check (3 atoms, 9,600 k-points): 55 s on 4 vCPUs (Intel Xeon).", "r²SCAN single point (3 atoms, 5,400 k-points): 25 s on 4 vCPUs (AMD EPYC).", "Together these used 8.8 vCPU-minutes."]}}